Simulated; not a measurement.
{"formula": "SnNb2O6", "space_group": "C2/c", "property": "core-level binding energy in X-ray photoemission", "of": {"line": "O 1s"}, "method": {"name": "HSE06 without the valence electrons' spin–orbit coupling, with a core electron taken out of one atom in a supercell of 72 atoms, and the valence electrons relaxed (ΔSCF)", "program": "dft", "known_error": "In our tests without moments, this calculation in HSE06 missed 25 measured lines of B to Ti by 0.45 eV on average, mostly on the low side."}, "notes": ["The hole leaves the supercell charged. The DFT code adds 0.34 eV for its periodic images, with the electrons' permittivity of 5.6 to 7.0 that it gives in r²SCAN.", "Counted from the valence band's top, an energy tells as much of that top as of the atom's charge, and a spectrum that is counted from the Fermi level would lie higher.", "The sites of O are numbered as the structure lists them, and a value without a site is the mean over its atoms.", "The energies are the calculation's own, with no measured line to set their scale. In the supercell, the DFT code's search for a lower state of the electrons was off. Satellites, vibrations and surfaces are left out.", "The remaining notes are on the crystal's structure and ground state.", "The gap in r²SCAN is typically 20 to 30% too narrow, by our tests."], "structure": {"cell": {"a": 17.168, "b": 4.892, "c": 5.586, "beta": 91.39}, "sites": [["Sn", "4e", 0, 0.2273, 0.25], ["Nb", "8f", 0.1699, 0.2407, 0.6749], ["O", "8f", 0.0729, 0.0804, 0.5929], ["O", "8f", 0.1435, 0.4602, 0.9269], ["O", "8f", 0.2191, 0.0609, 0.3508]], "relaxed_in": "r²SCAN", "starting_structure": "a measured one from the Crystallography Open Database"}, "values": {"binding_energy_from_the_valence_band_top_eV": 528.17, "binding_energy_from_the_valence_band_top_by_site_eV": {"O1": 528.12, "O2": 528.14, "O3": 528.24}, "counted_from": "the valence band's top"}, "ground_state": {"method": "r²SCAN", "program": "dft", "energy_above_hull_meV_per_atom": 0, "magnetic_order": "none"}, "notes_on_the_results": {"notes": ["The same calculation in plain r²SCAN gives a mean of 529.12 eV. Part of that difference is the core's own, and alike in all of the element's crystals."]}, "run_times": {"this_property": ["HSE06 single point (18 atoms, 32 k-points): 2.4 min on 16 vCPUs (AMD EPYC).", "r²SCAN DFPT permittivity and Born charges with their ground state (18 atoms, 100 k-points, 768-point k-mesh for the field's response in a reduced basis): 5.5 min on 16 vCPUs (AMD EPYC).", "pydefect, image-charge correction: 2 s on 4 vCPUs (Intel Xeon).", "HSE06 ΔSCF core-level binding energy from a ground state and a spin-polarised core-hole run, 3 runs (72 atoms, 8 k-points): 49 to 53 min each on 32 vCPUs (AMD EPYC), summing to 2.6 h.", "r²SCAN single point (18 atoms, 32 k-points): 5 s on 4 vCPUs (AMD EPYC).", "r²SCAN ΔSCF core-level binding energy from a ground state and a spin-polarised core-hole run, 3 runs (72 atoms, 8 k-points): 57 s to 1.8 min each on 16 vCPUs (AMD EPYC), summing to 4.2 min.", "Together these used 85 vCPU-hours."]}}